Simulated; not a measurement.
{"material": "amorphous Ge₅₃Zr₂₆Ti₁₆Pb₅ oxide", "family": "optical oxide films and glasses", "design": {"base": "Ge", "second": "Zr", "second_percent": 26, "third": "Ti", "third_percent": 16, "fourth": "Pb", "fourth_percent": 5}, "nominal_atomic_percent": {"Ge": 17.97, "O": 66.1, "Pb": 1.69, "Ti": 5.42, "Zr": 8.81}, "method": "The learned potential PET-MAD-S 1.6 cooled 6 melts of about 100 atoms (starting temperature 3600 to 4100 K) at 78 to 90 K/ps, with its pressure corrected to DFT's, to 45% of their starting temperature, and then to 300 K in a few ps. r²SCAN+rVV10 then relaxed each glass's atoms and volume at 0 K. Springs kept the hot anions from pairing. So fast a quench leaves more disorder than a real glass has, and the composition may really crystallise or unmix. VASP then calculated the cells in r²SCAN+rVV10 at one k-point, without spin. A cell counts as relaxed if no force is over 0.15 eV/Å. A learned potential proposes how the ions follow a strain or a field, and directions in which it slides are pinned. That can leave one cell's modulus a fifth too high. The moduli are Voigt's averages, an upper bound. Neighbours are counted within 1.32 times the cation's usual distance to its three nearest anions, and their means are over the cations. The mean bond length averages each kind of bond's median. The formation energy is from the elements' crystals and molecules, whose runs had their own cutoff and k-meshes, with no correction. The electrons' responses are plain r²SCAN's. The spectrum is of independent electrons on a finer mesh, with the empty bands raised by HSE06's shift. Tauc's line is fitted where α is 30,000 to 200,000 per cm, and no gap is given where it ends well below the cells' lowest transitions. The index is at 633 nm, from ε∞ in a finite field, with that spectrum's dispersion.", "check_against_measurements": {"summary": "Against measurements on dense films and bulk glasses of oxides and oxynitrides, this method's mean error, and its root-mean-square error in a change, were: density 1% low and 5% (45 cases); Young's modulus 18% low and 21% (29 cases); index 1% high and 3% (34 cases); dielectric constant κ 3% low and 37% (76 cases); Tauc gap 13% low and 23% (31 cases, and 1 with no value). Over amorphous materials of all sorts, they were 1% high and 2% for 50 bond lengths, and 1% high and 13% for 53 coordination numbers. No formation energy or thermal conductivity was compared.", "properties": {"density": {"bar": "met", "least_change_taken_as_resolved": "12%"}, "Young's modulus": {"bar": "missed, with an error in a change of 21% (23% among films), against a bar of 11% and 64% for predicting no change", "least_change_taken_as_resolved": "26%"}, "refractive index": {"bar": "missed, with an error in a change of 4.1% among films, against a bar of 3.5% and 19% for predicting no change", "least_change_taken_as_resolved": "7%"}, "dielectric constant κ": {"bar": "missed, with an error in a change of 37% (45% among films), against a bar of 15% and 90% for predicting no change", "least_change_taken_as_resolved": "57%"}, "Tauc gap": {"bar": "missed, with an error in a change of 23%, against a bar of 9% and 39% for predicting no change", "least_change_taken_as_resolved": "26%"}, "mean bond length": {"bar": "missed, with an error in a change of 2.7% among films, against a bar of 2% and 22% for predicting no change", "least_change_taken_as_resolved": "4%"}, "mean coordination number": {"bar": "missed, with an error in a change of 13% (15% among films), against a bar of 10% and 69% for predicting no change", "least_change_taken_as_resolved": "17%"}}}, "density_g_per_cm3": {"mean": 4.509, "standard_error": 0.083, "cells": 6}, "youngs_modulus_gpa": {"mean": 73.087, "standard_error": 5.362, "cells": 6}, "refractive_index": {"mean": 1.934, "standard_error": 0.029, "cells": 4}, "static_dielectric_constant": {"mean": 13.26, "standard_error": 0.338, "cells": 4}, "tauc_gap_ev": {"mean": 4.617, "standard_error": 0.102, "cells": 4}, "mean_coordination": {"mean": 5.0, "standard_error": 0.072, "cells": 6}, "mean_bond_length_angstrom": {"mean": 1.961, "standard_error": 0.008, "cells": 6}, "formation_energy_ev_per_atom": {"mean": -2.461, "standard_error": 0.009, "cells": 6}, "reuss_lower_bound_on_youngs_modulus_gpa": 58.222, "neighbours": {"Ge": {"O": {"number": 4.278, "median_distance_angstrom": 1.769}}, "O": {"Ge": {"number": 1.161, "median_distance_angstrom": 1.769}, "Pb": {"number": 0.163, "median_distance_angstrom": 2.62}, "Ti": {"number": 0.43, "median_distance_angstrom": 1.917}, "Zr": {"number": 0.809, "median_distance_angstrom": 2.127}}, "Pb": {"O": {"number": 6.5, "median_distance_angstrom": 2.62}}, "Ti": {"O": {"number": 5.182, "median_distance_angstrom": 1.917}}, "Zr": {"O": {"number": 6.075, "median_distance_angstrom": 2.127}}}, "spectrum": {"note": "Near and below the gap it includes the defect states that so fast a quench leaves.", "photon_energy_ev": [3.6, 4.1, 4.6, 5.1, 5.6, 6.1, 6.6, 7.1, 7.6], "epsilon_2": [0.0, 0.001, 0.037, 0.319, 1.082, 1.898, 2.735, 3.509, 4.111]}, "notes_on_the_results": {"remarks": ["HSE06's highest filled and lowest empty levels at Γ, which may be a defect's, lie 4.94, 4.11, 4.28, 4.40 eV apart in the cells. It puts the six levels on each side of the gap 1.24 eV further apart, on average, than r²SCAN does.", "Tauc's line is fitted to the cells' mean r²SCAN spectrum of independent electrons, raised by that much, where α is 30,000 to 200,000 cm⁻¹. α first reaches 10,000 cm⁻¹ at 4.80 eV and 100,000 cm⁻¹ at 5.50 eV.", "The cells' own indices are 1.846, 1.958, 1.980, 1.947, and those cells' mean density is 4.544 g/cm³."]}, "run_times": ["melt and quench on the learned potential PET-MAD-S 1.6 (with VASP's single points, to correct its pressure), 6 runs (100 to 101 atoms): 8,099 to 10,100 s each on 4 vCPUs (AMD EPYC).", "r²SCAN+rVV10 relaxation in VASP, 6 runs (100 to 101 atoms): 725 to 3,353 s each on 16 vCPUs (AMD EPYC, Intel Xeon).", "r²SCAN response to a field in VASP, 4 runs (100 to 101 atoms): 1,702 to 4,806 s each on 16 vCPUs (AMD EPYC, Intel Xeon).", "r²SCAN+rVV10 force constants in VASP, 4 runs (100 to 101 atoms): 1,201 to 2,328 s each on 16 vCPUs (AMD EPYC, Intel Xeon).", "r²SCAN+rVV10 elastic constants in VASP, 6 runs (100 to 101 atoms): 1,794 to 3,879 s each on 16 vCPUs (AMD EPYC).", "HSE06 levels in VASP, 4 runs (100 to 101 atoms): 204 to 621 s each on 16 vCPUs (AMD EPYC).", "r²SCAN optical spectrum in VASP, 4 runs (100 to 101 atoms): 1,023 to 1,403 s each on 16 vCPUs (AMD EPYC, Intel Xeon)."]}